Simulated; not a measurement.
{"formula": "Ag4AuF5", "space_group": "Immm", "property": "Mössbauer parameters", "of": {"nucleus": "197Au"}, "method": {"name": "r²SCAN", "program": "dft", "known_error": "Those of linear gold(I) were 11 to 38% too small, and those of square-planar gold(III) up to 1.9 mm/s off, most of all where the measured one is near zero. These runs use the DFT code's usual PAW data, as the ground state did."}, "notes": ["The hyperfine field rests on the calculated magnetic order, leaves out its orbital and dipolar parts, which can be as large, and isn't given as a value. It has hardly been tested at this nucleus, and may be several times off.", "Spin–orbit coupling is left out, which can move the gradients at and beside Au. In our tests it moved some heavy elements' by next to nothing, and Bi's in Bi₂Se₃ by over half.", "The gradients are those of the magnetic state, whose order, uneven filling of the orbitals or slight distortion can give a site a gradient or an asymmetry that the structure's symmetry forbids.", "The remaining notes are on the crystal's structure and ground state.", "Without a U, r²SCAN can turn an insulating oxide or halide with moments into a metal.", "r²SCAN can give a metal moments that are too large, or that the real one lacks, and can choose the wrong order."], "values": {"sites": {"Au": {"isomer_shift_mm_per_s": null, "quadrupole_splitting_mm_per_s": 1.24, "Vzz_1e21_V_per_m2": 11.7, "asymmetry": 0.15, "Vzz_axis": "along c (towards a neighbouring Ag)", "contact_hyperfine_field_T": null}}}, "structure": {"cell": {"a": 3.292, "b": 7.385, "c": 12.842}, "sites": [["Ag", "4g", 0, 0.2199, 0], ["Ag", "4i", 0, 0, 0.2773], ["Au", "2c", 0.5, 0.5, 0], ["F", "2b", 0, 0.5, 0.5], ["F", "8l", 0, 0.2486, 0.162]], "relaxed_in": "r²SCAN", "starting_structure": "a calculated one from the Alexandria database"}, "ground_state": {"method": "r²SCAN", "program": "dft", "energy_above_hull_meV_per_atom": 119, "magnetic_order": "antiferromagnetic"}, "notes_on_the_results": {"notes": ["The parameters are for atoms at rest. Velocities are for the γ ray of 77.3 keV. The splitting has the sign of eQVzz, for the ground level's tabulated quadrupole moment Q of +547 mb (Stone, IAEA, INDC(NDS)-0833, 2021).", "At Au the isomer shift comes out as +0.30 mm/s.", "At Au the calculation gives a contact hyperfine field of size 0.6 T.", "By Löwdin's projections in the DFT code, Au's d orbitals hold 9.85 electrons, and dxy + dx²−y² − (dxz + dyz)/2 − dz² is −0.02, with z along the axis of Vzz. These counts move charge from anions to cations, so they compare only between sites with like neighbours, and to about 0.03 electron. A positive imbalance makes Vzz more positive, but uneven p orbitals, which aren't counted, often outweigh it.", "The isomer shift is against a source in Pt, from the density at the nucleus by a straight line that is fitted to the measured shifts of 12 sites. It misses those by nearly a fifth of their range, so the shift isn't given as a value."]}, "run_times": {"this_property": ["r²SCAN single point with electric field gradients (20 atoms, 640 k-points, spin-polarised): 50 s on 16 vCPUs (AMD EPYC).", "r²SCAN single point with electric field gradients on a coarser k-mesh as a check (20 atoms, 270 k-points, spin-polarised): 66 s on 16 vCPUs (Intel Xeon).", "r²SCAN single point (20 atoms, 320 k-points, spin-polarised): 66 s on 16 vCPUs (AMD EPYC).", "Together these used 49 vCPU-minutes."]}}